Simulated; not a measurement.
{"formula": "PbAl12O19", "space_group": "P6_3/mmc", "property": "lattice thermal conductivity", "of": {"temperature_K": 300}, "method": {"name": "harmonic phonons by finite displacements in r²SCAN", "program": "Our DFT code for the forces and phonopy 4.13 for the interpolation, with our own scripts for the force constants and sums", "known_error": "In our tests of r²SCAN, 11 of 136 crystals with a measured structure had an imaginary mode, and in 7 crystals whose lowest mode was at 20i to 73i cm⁻¹, VASP's lay within 9 cm⁻¹ of it."}, "notes": ["The vibrations are calculated without spin–orbit coupling, which can shift them with such heavy atoms.", "The remaining notes are on the crystal's structure and ground state.", "The gap in r²SCAN is typically 20 to 30% too narrow, by our tests.", "With spin–orbit coupling a gap in r²SCAN is usually too narrow, so it needn't be nearer the real one than the gap without."], "caution": "Some of these results are doubtful; see the notes after them.", "structure": {"cell": {"a": 5.579, "c": 21.957}, "sites": [["Pb", "2c", "1/3", "2/3", 0.25], ["Al", "2a", 0, 0, 0], ["Al", "2b", 0, 0, 0.25], ["Al", "4f", "1/3", "2/3", 0.5285], ["Al", "4f", "1/3", "2/3", 0.6904], ["Al", "12k", 0.168, 0.336, 0.1085], ["O", "4e", 0, 0, 0.1494], ["O", "4f", "1/3", "2/3", 0.0541], ["O", "6h", 0.8179, 0.6358, 0.25], ["O", "12k", 0.1547, 0.3094, 0.5519], ["O", "12k", 0.4986, 0.9972, 0.1474]], "relaxed_in": "r²SCAN", "starting_structure": "a calculated one from the Materials Cloud three-dimensional crystals database, as copied in the data set Massive Atomic Diversity"}, "values": {"conductivity_W_per_m_K": null}, "ground_state": {"method": "r²SCAN", "program": "our DFT code", "energy_above_hull_meV_per_atom": 6, "magnetic_order": "none"}, "notes_on_the_results": {"notes": ["No conductivity was calculated, since the Boltzmann equation needs every phonon to be real.", "There are imaginary modes at 4 of the 4 wavevectors that were calculated. The lowest calculated mode is 129i cm⁻¹ at M. It has 92% of its kinetic energy on Al, and moves the atoms mostly along c. Al moves furthest. So the crystal would distort at 0 K, unless zero-point motion prevents it. Heat can make such a structure stable, which harmonic phonons can't show.", "The remaining notes are on the crystal's structure and ground state.", "The ground state's band edges weren't searched for again with spin–orbit coupling, so its gap with that may be too wide."]}, "run_times": {"this_property": ["Our DFT code, r²SCAN single point (64 atoms, 32 k-points): 22 s on 4 vCPUs (Intel Xeon).", "Our DFT code, r²SCAN single point, 100 runs: from 16 s (64 atoms, 32 k-points) to 64 s (128 atoms, 16 k-points) on 16 vCPUs, summing to 59 min.", "Our DFT code, r²SCAN DFPT permittivity and Born charges with their ground state (64 atoms, 32 k-points, further k-points of its own for the field's response): 34 s on 16 vCPUs (AMD EPYC).", "phonopy, phonon spectrum and thermal properties from given force constants (64 atoms): 47 s on 4 vCPUs (Intel Xeon).", "phonopy, phonon density of states from given force constants (64 atoms): 9 s on 4 vCPUs (Intel Xeon).", "Together these used 16 vCPU-hours."]}}